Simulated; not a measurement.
{"formula": "C10H20O2Si", "space_group": "P-1", "property": "spin–orbit splittings at the band edges", "method": {"name": "r²SCAN with spin–orbit coupling", "program": "dft", "known_error": "In our tests on 11 semiconductors with no atom heavier than tellurium, r²SCAN's split-off energies were typically 5% under the measured ones (in Carrier and Wei, arXiv:cond-mat/0403409), while its gaps are usually too narrow, and its spin splittings have had only one test against measurement (Sakano et al., arXiv:1205.3005)."}, "notes": ["The bands, and so the gap, were made self-consistent with spin–orbit coupling, with no atom moved.", "The crystal has an inversion, which with time reversal keeps every level twofold, so no band's spins are split.", "Coordinates of k are in the reciprocal axes of the conventional cell.", "The remaining notes are on the crystal's structure and ground state.", "In a crystal of molecules, the gap in r²SCAN+rVV10 was typically 35 to 45% narrower than by G₀W₀ in our tests."], "structure": {"cell": {"a": 5.038, "b": 9.949, "c": 11.018, "alpha": 107.26, "beta": 97.96, "gamma": 97.78}, "sites": [["H", "2i", 0.0598, 0.0232, 0.3517], ["H", "2i", 0.0592, 0.3978, 0.6083], ["H", "2i", 0.1041, 0.8456, 0.4511], ["H", "2i", 0.0964, 0.8974, 0.972], ["H", "2i", 0.1987, 0.4663, 0.9416], ["H", "2i", 0.2095, -0.0172, 0.2138], ["H", "2i", 0.2318, 0.2703, 0.3896], ["H", "2i", 0.1913, 0.7033, 0.7155], ["H", "2i", 0.25, 0.0991, 0.8954], ["H", "2i", 0.2214, 0.5734, 0.4878], ["H", "2i", 0.208, 0.7294, 0.2037], ["H", "2i", 0.3622, 0.2214, 0.2462], ["H", "2i", 0.3173, 0.1986, 0.5691], ["H", "2i", 0.3506, 0.8273, 0.5714], ["H", "2i", 0.3703, -0.0166, 0.7693], ["H", "2i", 0.4401, 0.3883, 0.0681], ["H", "2i", 0.4129, 0.8634, 0.9316], ["H", "2i", 0.4775, 0.5297, 0.3239], ["H", "2i", 0.4634, 0.3123, 0.8044], ["H", "2i", 0.5117, 0.9262, 0.3832], ["Si", "2i", 0.0683, 0.4147, 0.1625], ["C", "2i", 0.0714, 0.047, 0.2617], ["C", "2i", 0.0537, 0.7381, 0.7831], ["C", "2i", 0.1771, 0.2085, 0.2866], ["C", "2i", 0.1642, 0.625, 0.4157], ["C", "2i", 0.2099, 0.9903, 0.8271], ["C", "2i", 0.2085, 0.8738, 0.892], ["C", "2i", 0.2701, 0.789, 0.4675], ["C", "2i", 0.2915, 0.5676, 0.2943], ["C", "2i", 0.3825, 0.7016, 0.2566], ["C", "2i", 0.4848, 0.8175, 0.3881], ["O", "2i", 0.211, 0.54, 0.8985], ["O", "2i", 0.2398, 0.364, 0.0434]], "relaxed_in": "r²SCAN+rVV10", "starting_structure": "a measured one from the Crystallography Open Database"}, "values": {"r²SCAN_gap_without_the_coupling_eV": 5.8, "r²SCAN_gap_with_the_coupling_eV": 5.8, "valence_top_at": "zone-boundary point k = (0.5, 0, −0.5)", "conduction_bottom_at": "Γ", "valence_spin_splitting_meV": 0, "valence_spin_splitting_coefficient_α_eV_Å": 0, "conduction_spin_splitting_meV": 0, "conduction_spin_splitting_coefficient_α_eV_Å": 0}, "ground_state": {"method": "r²SCAN+rVV10", "program": "dft", "energy_above_hull_meV_per_atom": 123, "magnetic_order": "none"}, "notes_on_the_results": {"notes": ["Without the coupling, neither edge is a threefold level that lies clear of the other bands, so no split-off energy is given.", "The remaining notes are on the crystal's structure and ground state.", "Its volume ends 11% smaller and its cell's c ends 7% shorter than in the measured structure from which it began. The calculation leaves out thermal and zero-point expansion."]}, "run_times": {"this_property": ["r²SCAN single point, 2 runs (66 atoms): 8 s (20 k-points) and 21 s (84 k-points) on 16 vCPUs (AMD EPYC).", "r²SCAN single point with band energies, 3 runs (66 atoms, 20 k-points): from 9 s (bands at 15 k-points) to 20 s (bands at 69 k-points) on 16 vCPUs (AMD EPYC), summing to 41 s.", "r²SCAN+SOC single point with band energies (66 atoms, 20 k-points, with a search for the band edges over many further k-points): 24 s on 16 vCPUs (AMD EPYC).", "Together these used 25 vCPU-minutes."]}}